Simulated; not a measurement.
{"molecule": "BCl2(NEtMe)", "what": "The cross section and rate for the ionisation of dichloro(ethylmethylamino)borane by electrons, with its polarisability, in the gas", "formula": "C3H8BCl2N", "ligands": {"NEtMe": "ethylmethylamido"}, "about": "Each species is calculated as one molecule in vacuum, in its lowest form found. Molecules are chosen to fill series, and some have never been made.", "series": ["The ions of MCl2(NEtMe), in the gas", "The ions of B(NEtMe)X2, in the gas", "The ions of BCl2X, in the gas"], "method": {"structure": "The lowest form found of the neutral, a singlet, from starts that the learned potential OrbMol-v2 proposed. It was relaxed in ωB97X-D3(BJ), in PySCF.", "cross_section": "The binary-encounter-Bethe (BEB) model of Kim and Rudd (Phys. Rev. A 50, 3954), a formula with no fitted constant, on the binding and kinetic energies of Hartree–Fock orbitals from PySCF 2.15.1. Those are in def2-TZVP. The level with the largest share (99%) of the orbital that ωB97X-D3(BJ)'s ion lacks is moved to ωB97M-V's vertical ionisation energy, as is any that lies above that, and the others keep Hartree–Fock's energies, which are often too deep. The rates depend strongly on those levels, so they're rougher than the peak. It's the total over all the ions that a collision gives, but leaves out excitation followed by autoionisation. Orbitals of like energies are listed together. Atoms beyond Ne have that basis uncontracted, and SBKJC core potentials, after Huo and Kim (Chem. Phys. Lett. 319, 576). Ionisation from those cores is left out.", "on_G₀W₀'s_levels": "The same sum, on ωB97X-D3(BJ)'s orbitals in that basis, with their binding energies from PySCF's G₀W₀ (density-fitted, by analytic continuation), and with no level moved. Each estimates a band of the photoelectron spectrum, without spin–orbit coupling, though beyond about 20 eV a real band often breaks up into satellites. Levels that DFT puts deeper than 40 eV only keep DFT's energies, and are marked so. A level's make-up is Löwdin's, in the free atoms' orbitals.", "dipole_and_polarisability": "ωB97M-V without its VV10 term, in PySCF, with all electrons in x2c-TZVPPall and diffuse functions. The polarisability is the electronic part alone, from the dipole in small static fields."}, "checks_against_measurements": ["On 13 measured peak cross sections of main-group molecules (etchants, CO2 and halides of Si, Ga, Ge and Sn), BEB on Hartree–Fock's levels is off by a mean of 1.54 Å² (20.6%), and it misses the limits that were set beforehand (20% in values, 50% in their differences, and 85% of those with the right sign). Its mean signed error is -9.8%, and its largest is 3.71 Å². Its differences between related molecules are 38% off, and 10 of the 11 that are clearly not zero have the right sign. On those 13, BEB on G₀W₀'s levels is off by 22.7%, and misses the limits too. On 7 more (alcohols, oxides of nitrogen and C2H2), which are too few to judge, the two are off by 12.5% and 20.6%, or 16.1% and 19.5% with a rough value for SiMe4.", "The rates, and the cross sections away from the peak, aren't checked.", "On 240 measured photoelectron bands up to 20 eV, of 50 small closed-shell molecules with no metal (matched in order), G₀W₀ is off by a mean of 0.24 eV (1.6%) and at most 1.0 eV, which passes the limit of 3% that was set beforehand. On 58 measured first bands of closed shells, many with heavy atoms, G₀W₀ is off by a mean of 0.15 eV (1.3%) and at most 0.5 eV, which passes the limit of 3% that was set beforehand. Radicals' aren't checked.", "On 16 measured polarisabilities (of hydrides, halides, three metallocenes and OsO4), ωB97M-V is off by a mean of 0.31 Å³ (3.6%), which passes the limit of 6% that was set beforehand, as do its trends. It had no case like this one, so this counts as unchecked."], "vertical_ionisation_energy_eV": {"ωB97M-V": 9.43, "PBE0-D3(BJ)": 9.25, "r²SCAN-D4": 9.09, "B2GP-PLYP-D3(BJ)": 9.46, "CCSD(T)": 9.57}, "Hartree–Fock_orbitals_[binding_eV,kinetic_eV,electrons]": [[10.6, 39.9, 2, "moved to the ionisation energy"], [11.9, 26.3, 2], [12.4, 23.8, 2], [12.9, 25.8, 2], [13.5, 28.3, 2], [13.9, 24.9, 2], [14.1, 32.7, 2], [14.7, 28.5, 2], [14.7, 31.4, 2], [15.4, 27.9, 2], [15.9, 30.2, 2], [17.0, 29.1, 2], [17.3, 25.5, 2], [17.8, 29.7, 2], [19.3, 33.2, 2], [23.1, 36.8, 2], [25.3, 38.1, 2], [27.8, 36.9, 2], [29.5, 15.8, 2], [30.5, 17.1, 2], [33.8, 46.4, 2], [209.4, 296.8, 2], [306.3, 435.9, 6], [423.9, 601.8, 2]], "BEB_cross_section_Å²": {"10 eV": 0.0734, "12 eV": 0.359, "15 eV": 1.7, "20 eV": 5.51, "30 eV": 11.3, "50 eV": 16.3, "70 eV": 17.4, "100 eV": 17.0, "200 eV": 13.4, "500 eV": 7.85, "1000 eV": 4.75}, "its_peak": {"eV": 76, "Å²": 17.4}, "BEB_rate_coefficient_for_Maxwellian_electrons_m³_per_s": {"kT = 2 eV": {"value": 2.9e-16, "with_the_methods'_highest_and_lowest_ionisation_energies": [2.7e-16, 3.3e-16]}, "kT = 3 eV": {"value": 2.6e-15, "with_the_methods'_highest_and_lowest_ionisation_energies": [2.6e-15, 2.8e-15]}, "kT = 5 eV": {"value": 1.9e-14, "with_the_methods'_highest_and_lowest_ionisation_energies": [1.9e-14, 2e-14]}, "kT = 10 eV": {"value": 1.1e-13, "with_the_methods'_highest_and_lowest_ionisation_energies": [1.1e-13, 1.1e-13]}}, "on_G₀W₀'s_levels": {"G₀W₀_levels_[binding_eV,kinetic_eV,electrons,make-up]": [[9.8, 40.8, 2, "55% N 2p"], [11.2, 26.6, 2, "94% Cl 3p"], [11.7, 24.1, 2, "98% Cl 3p"], [12.1, 26.3, 2, "90% Cl 3p"], [12.8, 29.8, 2, "43% C 2p, 38% H 1s"], [13.1, 24.1, 2, "56% Cl 3p"], [13.3, 33.4, 2, "37% C 2p, 25% H 1s"], [13.8, 30.5, 4, "40% C 2p, 27% Cl 3p"], [14.5, 28.6, 2, "56% C 2p, 30% H 1s"], [14.9, 30.7, 2, "43% C 2p, 21% H 1s"], [15.7, 29.5, 2, "47% C 2p, 20% N 2p"], [16.1, 25.8, 2, "49% Cl 3p"], [16.5, 30.6, 2, "45% C 2p, 23% N 2p"], [17.7, 33.3, 2, "35% C 2p, 23% N 2p"], [20.7, 37.8, 2, "27% C 2s, 26% H 1s"], [22.5, 39.2, 2, "36% C 2s, 29% H 1s"], [24.4, 37.9, 2, "52% C 2s, 25% H 1s"], [25.0, 16.1, 2, "75% Cl 3s, 20% B 2p"], [25.7, 17.7, 2, "70% Cl 3s"], [28.8, 46.8, 2, "43% N 2s, 20% C 2s"], [188.6, 296.3, 2, "99% B 1s", "DFT's"], [280.3, 435.5, 6, "99% C 1s", "DFT's"], [392.9, 601.3, 2, "100% N 1s", "DFT's"]], "BEB_cross_section_Å²": {"10 eV": 0.024, "12 eV": 0.388, "15 eV": 2.27, "20 eV": 6.71, "30 eV": 13.1, "50 eV": 18.4, "70 eV": 19.4, "100 eV": 18.8, "200 eV": 14.7, "500 eV": 8.53, "1000 eV": 5.14}, "its_peak": {"eV": 72, "Å²": 19.4}, "BEB_rate_coefficient_for_Maxwellian_electrons_m³_per_s": {"kT = 2 eV": 3.4e-16, "kT = 3 eV": 3.2e-15, "kT = 5 eV": 2.3e-14, "kT = 10 eV": 1.3e-13}, "agreement": "Its first level, at 9.79 eV, is 4% above ωB97M-V's vertical ionisation energy. Its peak is 11% above that on Hartree–Fock's levels, and its rate at kT = 3 eV is 22% above theirs."}, "in_ωB97M-V": {"dipole_moment_D": 3.17, "mean_polarisability_Å³": 13.1}, "atoms_in_ωB97X-D3(BJ)_Å": "B 0.000 0.000 0.000; Cl -1.709 -0.308 -0.354; Cl 1.060 0.258 -1.398; C 2.188 1.796 1.804; C 1.906 0.312 1.592; N 0.494 0.042 1.296; C -0.336 -0.110 2.485; H 3.246 1.955 2.066; H 1.573 2.212 2.617; H 1.972 2.362 0.885; H 2.521 -0.074 0.769; H 2.176 -0.265 2.492; H -0.248 0.777 3.133; H -1.388 -0.234 2.207; H -0.016 -0.993 3.064", "run_times": ["ωB97X-D3(BJ) relaxations of a neutral species, with its vibrations, and its single points in four functionals and with spin–orbit coupling, and its ions at that structure, its Hartree–Fock orbitals and its dipole in small fields, in PySCF (15 atoms): 431 s on 8 vCPUs (AMD EPYC).", "ωB97X-D3(BJ) single points of a neutral and its cation, with the neutral's Hartree–Fock orbitals and G0W0 levels, in PySCF (15 atoms): 130 s on 4 vCPUs (AMD EPYC)."]}